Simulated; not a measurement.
{"formula": "Ca3B2N4", "space_group": "Pnnm", "property": "point defect", "of": {"defect": "Fe on Ca's site", "site": ["Ca", "4g", 0.2471, 0.2416, 0]}, "method": {"name": "r²SCAN supercell at one k-point, searched from several starting structures in PBEsol, corrected for its size, and set against HSE06's band edges", "program": "VASP 6.6.1, with our DFT code for the band edges and the permittivity, and pydefect 0.10.1 for the correction", "known_error": "Twenty-nine levels of Ti to Cu, nearly all in tetrahedral semiconductors, were 0.2 eV from measured ones on average, but both in gaps of over 3.5 eV were 0.8 too high; formation energies were 0.5 eV off for Schottky and Frenkel pairs, nearly all in halides, and a like calculation of neutral oxygen vacancies was 0.8 eV off."}, "notes": ["Charges from +2 to −2 were calculated, in a supercell of 108 atoms whose images lie 12.6 Å apart. There, at one mean-value k-point, away from Γ, VASP relaxed 25 defect structures with PBEsol, and then, with r²SCAN, the best at each charge that the defect held. A relaxation stops, often at its first step in the second functional, once it is predicted to gain under 4 meV more in the first or 8 meV in the second, and that gain is counted. One that runs out of steps may have up to 50 meV left. The size correction (after Kumagai and Oba) uses a static permittivity of 13.5 to 14.4 by axis. Of two sites it is on the one that is lowest at a charge of 0, by 1.63 eV in PBEsol. Its other charges were started only there, and on another site its levels may differ. Of the five sites that Ca has, only three were calculated.", "An electron that might trap itself beside it wasn't sought. Only the nearest neighbours are listed, so longer bonds may be left out.", "The remaining notes are on the crystal's structure and ground state.", "The gap in r²SCAN is typically 20 to 30% too narrow, by our tests."], "caution": "Some of these results are doubtful; see the notes after them.", "values": {"stable_charges": null, "transition_levels": null, "formation_energy_with_fermi_level_at_valence_band_top_eV": null, "formation_energy_with_fermi_level_in_mid_gap_eV": null}, "structure": {"cell": {"a": 7.354, "b": 10.429, "c": 10.191}, "sites": [["Ca", "2a", 0, 0, 0], ["Ca", "2b", 0, 0, 0.5], ["Ca", "2c", 0, 0.5, 0], ["Ca", "4g", 0.2471, 0.2416, 0], ["Ca", "8h", 0.0096, 0.7394, 0.2536], ["B", "4g", 0.259, 0.7399, 0], ["B", "8h", 0.238, 0.0043, 0.2553], ["N", "4g", 0.0773, 0.7457, 0], ["N", "4g", 0.4392, 0.728, 0], ["N", "8h", 0.2067, 0.1031, 0.1762], ["N", "8h", 0.2337, 0.4082, 0.1602]], "relaxed_in": "r²SCAN", "starting_structure": "a calculated one from the Alexandria database"}, "ground_state": {"method": "r²SCAN", "program": "our DFT code", "energy_above_hull_meV_per_atom": 0, "magnetic_order": "none"}, "notes_on_the_results": {"notes": ["The band edges are HSE06's, by our DFT code, 3.6 eV apart. Aligned by the mean electrostatic potential, HSE06's valence-band top lies 0.49 eV below r²SCAN's, and its conduction-band bottom 0.17 eV above r²SCAN's, whose gap is 2.90 eV with the supercell's settings. Unless it is said below, a deep level stays put while those edges move, so its depth changes by that edge's shift.", "The defect's levels aren't settled, since at a charge of +2, +1, 0, −1 and −2 a run didn't finish or didn't settle.", "The study goes on without counting those runs of the defect, so none of the numbers below is settled. That leaves no calculated state at a charge of +2, though one there may be stable. It may lie far lower, so any formation energy below may be far too high, and any charge beyond those that were calculated is a guess. As the Fermi level rises through the gap, the defect's charge goes from +1 to −1. (+1/−1) lies 2.25 eV above the valence-band top and 1.32 eV below the conduction-band bottom. It takes more than one electron at once (negative U), and there the charge 0 lies 0.37 eV higher.", "At a charge of −1, with three unpaired electrons and 93% of the atoms' spin on one Fe, it has 6 N at 2.20 to 2.38 Å, where Ca had 6 N at 2.32 to 2.39 Å. At a charge of +1, with five unpaired electrons and 84% of the atoms' spin on one Fe, it has 6 N at 2.00 to 2.47 Å, where Ca had 6 N at 2.32 to 2.39 Å.", "Formation energy, not settled: 2.26 eV with the Fermi level in mid-gap (0.47 eV at the valence-band top and 1.40 eV at the conduction-band bottom), under the conditions of growth that favour the defect most, with chemical potentials, counted from the elements at 0 K, of 0.00 eV for Fe and −1.55 eV for Ca, in equilibrium with elemental Fe, N₂ gas at 1000 K and 1 bar and solid BN from the Materials Project.", "At a charge of +2, +1, 0, −1 and −2 at least one starting structure didn't settle, or rearranged the whole cell, and is left out. It didn't settle on every site, so a lower one may have been missed. Where Fe has a partly filled d or f shell, its levels are less sure, since r²SCAN misplaces such a shell.", "Another form of this crystal is 3 meV per atom lower, so this one may be unstable to a distortion that this supercell can't hold."]}, "run_times": {"this_property": ["Our DFT code, r²SCAN single point (54 atoms, 3×3×3 k-mesh): 15 s on 16 vCPUs (AMD EPYC).", "Our DFT code, HSE06 single point (54 atoms, 3×3×3 k-mesh): 4.8 min on 32 vCPUs (AMD EPYC).", "Our DFT code, r²SCAN single point with band energies (54 atoms, 36 k-points, bands at 4 k-points): 28 s on 16 vCPUs (AMD EPYC).", "Our DFT code, r²SCAN DFPT Γ-point phonons, permittivity and Born charges with their ground state (54 atoms, 24 k-points, further k-points of its own for the field's response): 4.8 min on 16 vCPUs (AMD EPYC).", "pydefect, finite-size charge corrections, 11 runs: 2 to 3 s each on 4 vCPUs, summing to 26 s.", "Its runs, timed or not, include those on the perfect crystal, and any on an element, but not those behind its hull of competing phases."]}}